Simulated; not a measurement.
{"fragment": "BN", "formula": "BN", "face": "Rh(211)", "about": "Part of a survey of atoms and small clusters of C, B, Si and P, some with N or O, which a precursor or co-reactant might leave in the thermal atomic layer deposition of Rh on itself. The slab was cut from the crystal at rev-vdW-DF2's lattice (a = 3.811 Å), and is 8.4 Å thick, with its lowest 50% of atoms held. It has (111) terraces three atoms wide, between (100) steps. In rev-vdW-DF2's tests of this slab with Cl, CO and an adatom, a finer k-mesh than the energies' moved an energy of adsorption by up to 0.02 eV (1.3%), a wider cell (where the site was the same) by 0.006 eV (0.4%), and more held layers by 0.03 eV (1.7%), where the percentages are of those energies' mean size. The clean slab has no moment in rev-vdW-DF2, but r²SCAN+rVV10 has a magnetic state that is 2 meV an atom lower, which isn't used.", "method": "Plane-wave PAW DFT. rev-vdW-DF2 made the structures and vibrations, from starts that learned potentials proposed, and r²SCAN+rVV10, optB88-vdW and RPBE are single points on those structures. optB88-vdW is close kin to rev-vdW-DF2, so their agreement shows little, and RPBE has no dispersion, so it binds large fragments too weakly. A star marks what is adsorbed. Each fragment is alone in its cell on a clean face, where a film that grows is crowded and rough. Energies are electronic, with no zero-point energy unless they say so. The slab is Rh72, with its lowest 36 atoms held, in a cell of 1.07 nm² by 22.5 Å, with a dipole correction. Its k-mesh is 2×2 shifted for structures and 3×3 for energies, which are extrapolated from a Gaussian smearing of 0.2 eV. Each energy had a search for lower electronic states. rev-vdW-DF2's also tested for a magnet, and the other methods have spin only where it found one. Free molecules and solids were relaxed in rev-vdW-DF2 too, in cells and meshes of their own, and each method has one cutoff for them and the slab. Atoms count as bonded within 1.22 times the sum of their covalent radii plus 0.1 Å, and hollows of different stacking aren't told apart. Wavenumbers are with the slab held still, so by the reduced mass the stretch of a bond to one of its atoms is too low, by up to about half where that atom is much the lighter.", "search": "The learned potential PET-MAD relaxed 40 starts, which were made by docking it at random sites. It then tried 16 changes to the lowest. Another learned potential relaxed 48 more starts. DFT relaxed 2 of the proposed structures.", "known_errors": ["Against 9 binding energies of H, O and small molecules on Ru, Rh and Ir, derived from measurements, the mean absolute error was 0.33 eV (29% of the mean size) in rev-vdW-DF2, 0.49 (43%) in r²SCAN+rVV10, 0.33 (29%) in optB88-vdW and 0.29 (25%) in RPBE. In rev-vdW-DF2, all of them were too strong. RPBE's error is mostly that of NH₃ and two alkanes, which it binds too weakly or not at all. In rev-vdW-DF2, 7 differences between them of over 0.2 eV (0.61 on average) were 25% off, and 100% had the right sign. So rev-vdW-DF2 missed our pass mark (0.2 eV and 25%, with differences under 50% off and 85% right in sign). Trends between faces are barely tested. No measured case had a halogen, a precursor or a large ligand, or was on Mo or a compound.", "No measured case had B, Si, P, a bare cluster or a C–C scission, and the error in an energy of formation grows with each atom.", "A random 75 early fragments were searched again, about three times as hard and from another seed. In rev-vdW-DF2 that found a state over 0.1 eV lower (3% of a mean formation energy) in 6 of them, by at most 0.8 eV. The larger ones among them had had about 50 to 65 starts on PET-MAD, where later ones have 112."], "formation_energy_eV": {"reaction": "BH3(g) + NH3(g) → BN* + 3 H2(g)", "rev-vdW-DF2": -1.96, "r²SCAN+rVV10": -2.02, "optB88-vdW": -1.82, "RPBE": -1.27, "range": "0.75 eV, 42% of their mean size (0.20 eV without RPBE)", "signs": "agree"}, "in_rev-vdW-DF2": {"bonded": "B to 3 Rh; N to 2 Rh", "bonds_to_the_slab_Å": {"B1–Rh(s)": [2.14, 2.14, 2.14], "N2–Rh(s)": [1.98, 1.98]}, "own_bonds_Å": {"B1–N2": 1.41}, "bader_charge_e": -0.38, "bader_charges_e": {"B1": 0.95, "N2": -1.33}, "work_function_eV": {"clean": 5.15, "with_it": 5.34}, "d_band_centre_of_the_bonded_atoms_when_clean_eV": -1.76, "largest_move_of_a_slab_atom_Å": 0.15, "wavenumbers_cm-1": "251 330 391 405 503 1103", "poses_and_their_eV_above_it_on_the_structures_mesh": [["B to 3 Rh; N to 2 Rh", 0.0], ["B to 4 Rh; N to 3 Rh", 0.38]], "structure_Å": "B1 0.00 0.00 0.18; N2 -0.75 -0.92 0.94; Rh(s) -1.16 0.79 -1.43; Rh(s) 1.01 -0.98 -1.43; Rh(s) 1.26 1.55 -0.58; Rh(s) -0.39 -2.67 0.09; Rh(s) -2.53 -0.91 0.09"}, "run_times": ["a search for a fragment's poses with the learned potential PET-MAD (74 atoms): 153 s on 16 vCPUs (AMD EPYC).", "relaxations with a learned potential, and not DFT (74 atoms): 5 s on one shared H100.", "rev-vdW-DF2 relaxation of a slab, 3 runs (72 to 74 atoms): 34 to 144 s each on 16 vCPUs (AMD EPYC, Intel Xeon).", "rev-vdW-DF2 single point on a slab, with a search for lower electronic states, 3 runs (72 to 74 atoms): 15 to 1,190 s each on 16 vCPUs (AMD EPYC, Intel Xeon).", "r²SCAN+rVV10 single point on a slab, with a search for lower electronic states, 2 runs (72 to 74 atoms): 139 to 309 s each on 16 vCPUs (AMD EPYC, Intel Xeon).", "optB88-vdW single point on a slab, with a search for lower electronic states, 2 runs (72 to 74 atoms): 33 to 55 s each on 16 vCPUs (AMD EPYC).", "RPBE single point on a slab, with a search for lower electronic states, 2 runs (72 to 74 atoms): 38 to 87 s each on 16 vCPUs (AMD EPYC, Intel Xeon).", "rev-vdW-DF2 force constants of an adsorbate by finite differences in the DFT code (74 atoms): 178 s on 16 vCPUs (AMD EPYC)."]}